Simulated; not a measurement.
{"film": "amorphous In–Ga–Zn oxide (In:Ga:Zn = 3:2:1)", "defect": "one added H", "series": "Added H atoms in amorphous In–Ga–Zn oxide (In:Ga:Zn = 3:2:1), from site to site", "method": "Plane-wave PAW DFT in our DFT code, at the one k-point (¼, ¼, ¼) and at the film's own fixed lattice. r²SCAN found the structures, with the middle of a smooth cutoff at 330 eV in the searches and then at 540 eV. HSE06, DD-PBE0 and HISS are single points at those structures, at 510 eV. DD-PBE0 has 1/ε∞ = 0.267 of exact exchange, by the film's calculated ε∞, and HISS is a double range-separated hybrid. An even number of electrons was relaxed without spin, and then tested for a lower magnetic state in r²SCAN, but in the hybrids only at saddles with a narrow gap. \"HSE06, relaxed\" is no single point, but has each structure converged again in HSE06. At each charge DFT relaxed starting structures about the site, and for a full shell that stayed there a learned potential proposed more. The lowest form at the site was taken, which needn't be the lowest in the cell. Where hops were searched, it then settled, step by step, into any lower minimum that it reaches with its electrons kept, either over less than 0.2 eV or, if that minimum is no hop away, by a way no higher than its lowest hop. Values are for the settled form unless they say otherwise. H was searched throughout one sphere, of radius 3.5 Å about an O, so its forms lie at different places. At +1 it's a hydroxyl. At −1 it was searched as H⁻ on metal, and separately as a hydroxyl beside two electrons that metals trap within 4.2 Å of the H, and a level takes the lower of those in each method unless it says otherwise. That second search mostly began by drawing two metals together as the O between them made way. It had no learned potential, hops or settling, so how fast its form arises is unknown, and charge 0 wasn't started from it. A formation energy has the Fermi level at the conduction edge, counts O from ½O₂ and H from ½H₂ at rest, and has Kumagai and Oba's correction for a charge's images. A level (q/q′) is the Fermi level at which those charges tie. Levels are counted from the same method's conduction edge in the perfect cell, with its atoms at rest, so a negative one is in the gap and a positive one in the band. That edge is at Γ, from a 2×2×2 mesh. Electrons that spread over more than a quarter of the atoms are the band's, and give no value. Atoms' shares and charges, lengths and harmonic wavenumbers are r²SCAN's. A free energy adds the ideal gas and three modes for each atom that comes or goes, and no other change in the film's vibrations or edges. To see whether the glass itself had relaxed, each full shell's form was undone, with any missing O put back in the best of up to 25 holes. A form one hop away wasn't, and may include such a gain. It's the end of one of the lowest few hops, and others may end lower. In, Ga and Zn count as bonded to O within 2.65, 2.35 and 2.5 Å, and to H within 2.45, 2.2 and 2.25. A bond to O is broken or made if it passes that by 0.15 Å on both sides. Coordinates are in Å from the O, the vacant site, the H or the middle of two H.", "film's_making": "The film is modelled by 8 cubic, periodic and stoichiometric cells of 174 atoms, with no surface and no hydrogen of their own. A learned potential cooled each from a melt, at 10 K/ps from 1,900 to 700 K, at no pressure. r²SCAN relaxed the cells to zero pressure, though a cube keeps a shear stress of about 1 GPa, and aged them: it put a vacancy (neutral, and +2) or a proton at each O, or a hydride beside each metal atom, relaxed, undid that and relaxed again, and kept any form that was over 0.04 eV lower with no O–O or metal–metal bond. A wider search can still find lower ones. A sputtered or ALD film isn't made so, and its structure may differ.", "known_errors": "At 34 sites r²SCAN's search was repeated with twice the effort and another seed. Of their 60 forms, 49 kept their energy within 0.05 eV. Seven came out lower, by up to 0.4 eV (about 30% of r²SCAN's gap), and four higher, by up to 0.75. Forms in five compositions were relaxed again in cells eight times as large, in r²SCAN at the lower cutoff and with no new search. Some bare vacancies then gave their electrons to the band, and fell by 0.4 to 1.5 eV (30% of r²SCAN's gap or more), so the small cell can hold forms that a film wouldn't. They were all three neutral ones whose filled level lay within 0.3 eV of the conduction edge, three of 13 from there to 0.7, and seven of nine at +1 within 0.6, but none of 13 deeper forms. With electrons kept at the defect, 39 levels moved by 0.05 eV (root mean square; 4% of that gap), and 81 formation energies by 0.06, but 20 others, in which more than five atoms move over 0.5 Å, by 0.18 (15%). At the same structures, 16 r²SCAN levels differed in VASP by 0.04 eV, and 40 formation energies by 0.07 (root mean squares; 3 and 5% of the gap). From each method's conduction edge, 29 levels lay on average 0.57 eV higher in r²SCAN than in the RPA with G₀W₀'s edge, and 0.40 higher in HSE06 (19 and 14% of G₀W₀'s gap). DD-PBE0's and HISS's differed from the RPA's by 2 and 5% of it (root mean squares), though their gaps are 17% wider. Those tests were made before the hydroxyl was searched at −1. With about twice the starts its energy stayed within 0.05 eV at 17 of 24 sites, fell at six, by up to 0.3 eV (about 25% of r²SCAN's gap), and rose at one, by 0.4. A site then also starts from the whole cell's other minima, which lowered about one in eight, by a median of 0.3 eV and up to 1.2. Others may be missed by as much. In cells eight times as large, 20 forms with two electrons trapped beside one H were relaxed again too. Five of the nine whose filled level lay over r²SCAN's conduction edge or within 0.3 eV of it gave them to the band, but none of 11 deeper ones. With their electrons kept, their levels moved by 0.05 eV (root mean square; 3% of r²SCAN's gap). With the hydroxyl, 13 r²SCAN levels differed in VASP by 0.02 eV (2% of the gap), and 11 lay on average 0.57 eV over the RPA's, HSE06's 0.36 over, DD-PBE0's 0.04 under and HISS's 0.06 over (19, 12, 1 and 2% of G₀W₀'s gap). The correction for images puts its whole charge at the H, which by a model of two point charges lowers its level by about 0.02 eV.", "lab_check": "We found no measured thermodynamic level or formation energy of this defect in an amorphous film, so those and their trends with composition are unchecked. r²SCAN and HSE06 make H a shallow donor in crystalline ZnO, In₂O₃ and β-Ga₂O₃, as H or muonium is observed to be, while DD-PBE0 and HISS put its (+1/−1) level 0.3 eV under β-Ga₂O₃'s conduction edge. In dense amorphous InGaZnO₄ each method makes the lowest H⁺ stabler than the lowest H⁻ up to the conduction edge, in all eight cells, and in HSE06 no neutral atom was stable at any of 58 sites, as measured carriers and muons imply. A hydroxyl beside two trapped electrons, which was searched after that check, is stabler than the cell's lowest H⁺ at the edge in one of them in DD-PBE0 and HISS, and in none in r²SCAN or HSE06. With no bar set, H⁻'s filled level there (at the 50 or so sites where it stood out from the valence band) was on average 27% shallower in HSE06 than a measured state that grows with H but may be OH's, and 3 to 6% deeper in HISS and DD-PBE0. Five of hydrogen's harmonic wavenumbers in crystalline ZnO and In₂O₃ were 5.3% from measured ones in r²SCAN (root mean square, with the stretches' anharmonicity taken out), which just misses our bar of 5%. HSE06's gap of amorphous InGaZnO₄ is 21% under measured ones, and DD-PBE0's and HISS's are 8 to 9% over.", "cell": {"atoms": "In36 Ga24 Zn12 O102", "side_Å": 13.07, "film's_density_g/cm³": 6.15}, "site": "cell 1, site 94, an O that was chosen at random, apart from its cell's others", "cell's_gap_eV": {"r²SCAN": 1.32, "HSE06": 2.41, "DD-PBE0": 3.26, "HISS": 3.31, "HSE06, relaxed": 2.5}, "calculated_static_permittivity_in_the_correction": 14.0, "charges": [{"charge": "+1", "starting_structures": "52, of which 15 went to another place or bonding", "hydrogen_is": "a hydroxyl", "hydrogen": [{"nearest_O_Å": 0.985, "next_O_Å": 1.79, "between_those_O_Å": 2.73, "nearest_O's_metals": "In at 2.09 Å (5 O), In at 2.19 Å (6 O)", "Bader_charge_e": 0.61}], "from_the_chosen_site_Å": 1.37, "film's_change": {"furthest_move": "O by 0.46 Å", "bonds_broken": "1 Ga–O"}, "atoms_within_3.5_Å_xyz": "H 0.00 0.00 0.00; O 0.24 -0.04 -0.95; O -0.68 -0.52 1.57; In -0.33 -2.00 -1.40; O 1.72 1.71 0.79; In 1.97 1.25 -1.34; In 0.98 0.20 2.51; O -2.33 1.13 -0.88; In -2.68 0.09 1.03; Ga -1.05 1.85 -2.01; O -0.83 -3.02 0.23; O 0.44 2.77 -1.46; O 2.70 -0.71 1.74; Ga 2.96 -1.62 0.20; O 1.81 -2.91 -0.50", "H's_wavenumbers_cm⁻¹": [3341, 1049, 866], "formation_energy_eV": {"r²SCAN": -1.03, "HSE06": -0.89, "DD-PBE0": -0.53, "HISS": -0.6, "HSE06, relaxed": -0.84}, "of_which_the_images'_correction_in_r²SCAN_eV": 0.1, "to_add_for_a_free_energy_eV": {"for its H, against 0.05 bar of H₂": {"100 °C": 0.44, "250 °C": 0.57}}}, {"charge": "0", "searched_without": "any start from the hydroxyl beside trapped electrons, which with one electron may be a form too, and the lowest", "starting_structures": "2, of which 2 gave electrons to the conduction band", "no_form": "r²SCAN found none here, and the hybrids weren't tried."}, {"charge": "−1", "searched_as": "H⁻ on metal", "starting_structures": "45, of which 11 went to another place or bonding and 11 gave electrons to the conduction band", "hydrogen_is": "H on metal", "hydrogen": [{"nearest_O_Å": 2.513, "its_metals": "Zn at 1.73 Å (4 O), In at 1.99 Å (4 O)", "Bader_charge_e": -0.44}], "from_the_chosen_site_Å": 4.18, "film's_change": {"furthest_move": "O by 1.21 Å", "move_over_0.5_Å": "6 O, 4 In and 1 Ga", "bonds_broken": "5 In–O and 1 Ga–O", "bonds_made": "2 In–O and 1 Zn–O"}, "atoms_within_3.5_Å_xyz": "H 0.00 0.00 0.00; Zn 0.73 0.71 -1.40; In -1.11 -0.65 1.51; O -1.30 1.68 -1.34; O 0.83 -1.28 2.07; O -2.76 -0.79 0.17; Ga -2.75 0.60 -0.99; O 2.56 -0.30 -1.58; O -0.94 -3.05 0.05; In 0.89 -3.03 0.92; O 1.62 2.46 -1.51; O -1.99 1.01 2.48; O 0.45 0.05 -3.32; Zn -0.59 3.32 -0.21; Ga 2.34 -0.29 2.52", "H's_wavenumbers_cm⁻¹": [1365, 779, 490], "highest_filled_Kohn–Sham_level_with_over_8%_on_H,_where_near_or_over_the_valence_edge_eV": {"r²SCAN": -1.14, "HSE06": -2.08, "DD-PBE0": -2.92, "HISS": -2.89, "HSE06, relaxed": -2.14}, "formation_energy_eV": {"r²SCAN": 1.29, "HSE06": 1.06, "DD-PBE0": 0.67, "HISS": 0.61, "HSE06, relaxed": 1.02}, "of_which_the_images'_correction_in_r²SCAN_eV": 0.09, "a_lower_form_one_hop_away": {"hop": "from H on metal to a hydroxyl", "barrier_in_r²SCAN_eV": 0.83, "formation_energy_eV": {"r²SCAN": 1.21, "HSE06": 1.06, "DD-PBE0": 0.73, "HISS": 0.99, "HSE06, relaxed": 1.0}}}, {"charge": "−1", "searched_as": "a hydroxyl beside two trapped electrons", "starting_structures": "96, of which 59 gave electrons to the conduction band, 4 trapped their charge elsewhere in the film and 5 went to another place or bonding", "hydrogen_is": "a hydroxyl", "hydrogen": [{"nearest_O_Å": 0.984, "next_O_Å": 1.76, "between_those_O_Å": 2.73, "nearest_O's_metals": "In at 2.04 Å (5 O), In at 2.16 Å (6 O)", "Bader_charge_e": 0.62}], "trapped_electrons": {"of_the_highest_filled_level": "In with 4 O has 21% (and gains 0.64 e), In with 4 O has 15% (and gains 0.44 e)", "closest_of_those_metals": "In–In at 2.82 Å, against 4.71 in the perfect film"}, "from_the_chosen_site_Å": 3.46, "film's_change": {"furthest_move": "In by 1.77 Å", "move_over_0.5_Å": "1 In and 1 O", "bonds_broken": "3 In–O and 1 Ga–O", "bonds_made": "1 In–O and 1 Ga–O"}, "atoms_within_3.5_Å_xyz": "H 0.00 0.00 0.00; O 0.67 -0.72 -0.02; O -1.07 1.35 0.40; In 2.46 -0.02 0.70; O -1.81 -1.57 1.17; In 0.00 -2.68 0.57; In -0.02 1.81 2.31; In -2.94 -0.07 -0.09; Ga -1.15 2.92 -0.50; O 2.03 1.69 1.84; O -0.35 0.12 3.42; O 1.54 -0.06 -3.11", "H's_wavenumbers_cm⁻¹": [3319, 1112, 764], "trapped_electrons'_Kohn–Sham_level_eV": {"r²SCAN": -0.29, "HSE06": -0.85, "DD-PBE0": -1.62, "HISS": -1.34, "HSE06, relaxed": -1.0}, "formation_energy_eV": {"r²SCAN": 0.5, "HSE06": 0.18, "DD-PBE0": -0.19, "HISS": -0.17, "HSE06, relaxed": 0.15}, "of_which_the_images'_correction_in_r²SCAN_eV": 0.08, "to_add_for_a_free_energy_eV": {"for its H, against 0.05 bar of H₂": {"100 °C": 0.44}}, "relaxed_at_+1,_in_r²SCAN_at_the_lower_cutoff": {"over_the_form_given_at_+1_eV": 0.78, "film's_furthest_atom_from_its_first_place_Å": 0.72}}], "level_(+1/−1)_from_the_conduction_edge_eV": {"r²SCAN": 0.77, "HSE06": 0.53, "DD-PBE0": 0.17, "HISS": 0.22, "HSE06, relaxed": 0.5}, "that_level_with_each_form_at_−1_eV": {"searched as H⁻ on metal": {"r²SCAN": 1.16, "HSE06": 0.97, "DD-PBE0": 0.6, "HISS": 0.61, "HSE06, relaxed": 0.93}, "searched as a hydroxyl beside two trapped electrons": {"r²SCAN": 0.77, "HSE06": 0.53, "DD-PBE0": 0.17, "HISS": 0.22, "HSE06, relaxed": 0.5}}, "that_level_with_the_lower_forms_one_hop_away_eV": {"r²SCAN": 0.77, "HSE06": 0.53, "DD-PBE0": 0.17, "HISS": 0.22, "HSE06, relaxed": 0.5}, "stable_charge_at_the_conduction_edge,_before_any_hop": {"r²SCAN": "+1", "HSE06": "+1", "DD-PBE0": "+1", "HISS": "+1", "HSE06, relaxed": "+1"}, "those_methods_agree_on_it": true, "notes": ["In the first form at −1, it settled outside the places or the bonding that were searched, and the values are for where it went.", "In the first form at −1, the film doesn't go back once the defect is undone, but in r²SCAN stays 0.29 eV over where it began.", "In the second form at −1, in r²SCAN, the highest filled level lies over the conduction edge or within 0.3 eV of it, so in a larger cell the band may take its electrons."], "note_on_the_runs": "A run of rough relaxations has up to four, with the time of all and the steps of the longest.", "run_times": ["rough r²SCAN relaxations of a search, in our DFT code, 32 runs (174 to 175 atoms): 67 to 667 s each on 8 vCPUs (AMD EPYC, Intel Xeon).", "relaxations with a learned potential, and not DFT, 2 runs (175 atoms): 5 to 6 s each on one shared H100.", "r²SCAN relaxation and single point, in our DFT code, 4 runs (174 to 175 atoms): 181 to 242 s each on 8 vCPUs (AMD EPYC, Intel Xeon).", "single points in HSE06, DD-PBE0, HISS, with the search for lower states, in our DFT code, 2 runs (174 to 175 atoms): 38 s each on one H200.", "HSE06 relaxation and single point, in our DFT code, 2 runs (174 to 175 atoms): 20 to 22 s each on one H200.", "r²SCAN force constants by finite differences, in our DFT code, 3 runs (175 atoms): 164 to 459 s each on 8 vCPUs (AMD EPYC).", "single points in HSE06, DD-PBE0, HISS, with the search for lower states, in our DFT code (175 atoms): 51 s on one H100.", "HSE06 relaxation and single point, in our DFT code (175 atoms): 26 s on one H100.", "rough r²SCAN relaxations of a search, in our DFT code, 27 runs (174 to 175 atoms): 137 to 2,254 s each on 4 vCPUs (AMD EPYC, Intel Xeon).", "the molecule H₂ in each method, in our DFT code (2 atoms): 179 s on 8 vCPUs (AMD EPYC).", "single points in HSE06, DD-PBE0, HISS, with the search for lower states, in our DFT code (175 atoms): 874 s on 16 vCPUs (AMD EPYC).", "HSE06 relaxation and single point, in our DFT code (175 atoms): 996 s on 16 vCPUs (Intel Xeon).", "rough r²SCAN relaxations of a search, in our DFT code (174 atoms): 8 s on one H200.", "r²SCAN relaxation and single point, in our DFT code (174 atoms): 12 s on one H200.", "single points in r²SCAN, HSE06, DD-PBE0, HISS, with the search for lower states, in our DFT code (174 atoms): 121 s on one H200.", "single points in HSE06, with the search for lower states, in our DFT code (174 atoms): 51 s on one H200."]}